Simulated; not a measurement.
{"formula": "Cd2ZnSe2S", "space_group": "Cmc2_1", "property": "vacancy", "of": {"defect": "S vacancy", "charge": 0}, "method": {"name": "r²SCAN+rVV10 supercell, relaxed in a fixed cell", "program": "dft", "known_error": "In 25 pure metals the vacancy's energy was 0.3 eV from the measured one on average and up to 1.1 eV off, and five vacancies other than O's in compounds with a gap were 0.2 to 1.1 eV too low; no alloy or metallic compound was checked, and of magnetic compounds only two oxides, whose O vacancies were 0.3 and 0.9 eV too high."}, "notes": ["It is in a supercell of 72 atoms that repeats every 12.5 Å.", "In the compound the chemical potential of S is at most its element's, and wherever it is lower, the vacancy costs less by as much.", "Only the neutral defect was calculated, though in a crystal with a gap a charged one may cost less.", "The remaining notes are on the crystal's structure and ground state.", "The gap in r²SCAN+rVV10 is typically 20 to 30% too narrow, by our tests."], "structure": {"cell": {"a": 12.505, "b": 7.166, "c": 6.708}, "sites": [["Cd", "8b", 0.1588, 0.1754, 0], ["Zn", "4a", 0, 0.3515, 0.4833], ["Se", "8b", 0.1557, 0.1793, 0.6059], ["S", "4a", 0, 0.3563, 0.1348]], "relaxed_in": "r²SCAN+rVV10", "starting_structure": "a calculated one from the Alexandria database"}, "values": {"formation_energy_with_its_atom_put_in_its_element_eV": 3.19, "the_same_with_no_atom_moved_eV": 4.15, "element_as": "orthorhombic S₈ (space group Fddd)", "change_of_net_moment_muB": 0.0}, "ground_state": {"method": "r²SCAN+rVV10", "program": "dft", "energy_above_hull_meV_per_atom": 22, "magnetic_order": "none"}, "notes_on_the_results": {"notes": ["Relaxing moves the nearest atoms: 2 Zn by between 0.36 Å inwards and 0.63 Å outwards; 2 Cd by 0.60 Å inwards. The distances that shorten by 0.4 Å or more, to under 3.6 Å, are 1 Cd–Cd from 3.97 to 2.95 Å and 2 Cd–Zn from 3.93 to 2.98 Å.", "The crystal's gap in r²SCAN+rVV10 is 1.47 eV, and the vacancy leaves no level deep in it, and no free electrons or holes. Its filled levels lie in the valence band or near it, so any electrons that it frees lie that low, which doesn't rule out a deep donor.", "A learned potential (PET-OMat) gave DFT its first guess. It also pushed the atoms around this vacancy to look for other minima, and the lowest that it reached in that way led DFT to a higher form. From the undistorted crystal, DFT reached the same energy. Also relaxed: the same site from a pushed guess, 0.13 eV higher (its largest move is Cd's 0.68 Å and its shortest new contact is Cd–Cd at 2.92 Å)."]}, "run_times": {"this_property": ["The learned potential PET-OMat, relaxations of a supercell with a vacancy (71 atoms, 1 defect position): 52 s on 16 vCPUs (AMD EPYC).", "r²SCAN+rVV10 relaxation in a fixed cell, 4 runs (4 k-points): from 44 s (71 atoms, 5 steps) to 80 s (71 atoms, 9 steps) on 16 vCPUs (Intel Xeon), summing to 3.8 min.", "r²SCAN+rVV10 single point, 9 runs (71 atoms): from 32 s (4 k-points) to 2.3 min (16 k-points) on 16 vCPUs, summing to 10 min.", "r²SCAN+rVV10 single point, 2 runs (12 atoms): 12 s (24 k-points) and 28 s (96 k-points) on 4 vCPUs (Intel Xeon 6975P-C).", "Together these used 4.1 vCPU-hours.", "Its runs, timed or not, include those on the perfect crystal, but not any shared ones behind its element's energy."]}}